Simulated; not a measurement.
{"material": "amorphous SiO₂/largely crystalline HfO₂ with an oxide layer of 50% Al and 50% Ta, at 10.9×10¹⁴ cations/cm²", "family": "thinner and thicker dipole layers between amorphous silica and largely crystalline hafnia", "design": {"dopant": "Ta", "codopant": "Al", "share": 50, "cations": 12}, "added_cations_1e14_per_cm2": {"Al": 5.44, "Ta": 5.44}, "method": "Learned potentials made this structure. NEP89 quenched the two films, and PET-MAD relaxed them, and then, with every mass set to 25 u, melted the middle of the stack at 5000 K, held it at 3200 K for 4.5 ps, cooled it to 1400 K in 9 ps and then to 100 K, and relaxed it. r²SCAN at 500 eV (PAW, Γ point, dipole correction) then relaxed it for up to 12 steps, towards 0.12 eV/Å. Atoms tagged 0 stayed where the potentials put them, and those tagged 2 moved as one body. The undoped stacks' and crystalline oxides' values were calculated beforehand in the DFT code, with the same PAW files. A threshold shift is the vacuum step of a blank, which is the same stack with a layer of HfO₂, less this stack's. The blank's layer has as many cations as this one. What HSE06 adds to the blank is taken from a blank with eight. No cell was tested for whether bonds still join the silica to the hafnia.", "check_against_measurements": "At this dose the method failed its check. With La, Al and Y, mean shifts from the blank were 0.37 V off, where predicting no shift gives 0.29, though the three came out in the measured order. From the stack with no layer, which wasn't the check's zero, they were 0.20 V off. The measured values were interpolated or scaled from other doses, and the other elements and quantities are unchecked at this one. Measured with Al alone, in other stacks: +40 mV for each 10¹⁴/cm² (Suarez-Segovia et al., IEEE Electron Device Letters), and +0.12 V for 0.56 nm of its oxide (Zheng et al., IEEE Transactions on Electron Devices, 2022). Measured with Ta alone, in other stacks: about +0.1 V from a cap of unknown dose (Sato et al., VLSI Symposium 2008).", "limits": "There is no silicon channel, gate metal or fixed charge, and the layer was put at the interface by hand. The potentials have no explicit long-range electrostatics. PET-MAD's energies favour large dipoles more than r²SCAN's do, so it probably exaggerates differences between layers. The slab's free faces can set its gap. The melt's height is fixed by an assumed volume for each oxide, which the added thickness mostly repeats.", "note": "This is one small glass. Its step scatters from glass to glass by 0.6 to 1.2 V, depending on the layer, so only the mean of many is a prediction. A state's shares are as the DFT code divides it among the atoms, and another division would give other shares.", "zero_of_the_shifts": "The blank only adds HfO₂ to HfO₂, which should shift nothing, yet its vacuum step lies 0.41 ± 0.05 V from that of the stack with no layer, for an unknown cause. So the zero of these shifts is unsure by about that much, and those from the blank were mostly more negative than the measured ones.", "threshold_shift_of_all_cells_V": {"mean": 0.024, "standard_error": 0.073, "cells": 128, "mean_from_the_stack_with_no_layer": 0.434}, "r2SCAN": {"vacuum_step_hafnia_less_silica_eV": -1.053, "slab_gap_eV": 3.914, "highest_filled_state_shares": {"Si": 0.02, "O": 0.95, "Hf": 0.0, "Al": 0.02, "Ta": 0.0}, "lowest_empty_state_shares": {"Si": 0.01, "O": 0.32, "Hf": 0.02, "Al": 0.0, "Ta": 0.65}, "threshold_shift_V": -0.571, "largest_force_left_eV_per_angstrom": 0.09, "dopants": {"Al": {"effective_coordination_number": 4.46, "oxygen_bond_angstrom": 1.811, "share_of_its_oxygens_on_Si": 0.48, "share_of_its_oxygens_on_Hf": 0.44}, "Ta": {"effective_coordination_number": 4.64, "oxygen_bond_angstrom": 1.916, "share_of_its_oxygens_on_Si": 0.17, "share_of_its_oxygens_on_Hf": 0.48}}, "Si_O_Si_bridges": 41, "oxygens_on_one_Si": 14, "O_O_bonds": 0}, "structure_from_the_learned_potentials": {"cell_angstrom": [10.5, 10.5, 30.0], "elements": "Si Si O O O O Si Si O Si Si Si O O Si O O O O O Si Si Si O Si Si O O Si Si O Si O O O O O Si Si O O O O O O O O O O O Si O Si O O O Si O O O Si O O O O O O O O Si Si O O O O O Hf Hf Hf O O O Hf O O O O O Hf O Hf O Hf O O O O Hf O O Hf O Hf Hf Hf O O Hf Hf O Hf O O O O O Hf O O O O O Hf Hf Hf O Hf O Hf O O O O O O Hf O O O O O Hf O Hf Al O O O O O O Ta O O Al O O Al O O O Al Ta O O O O O O Al O O Ta Ta Ta Al O Ta O O", "tags": "111011101000100000101010100111110001000011100110010010100101111001100101112111111212122221212121122212221112112222121112212121122211112222221121111111111111111111111111111111111111", "positions_angstrom": [[2.397, 7.415, 13.706], [8.038, 1.134, 8.992], [1.964, 5.657, 9.317], [2.651, 1.291, 7.025], [3.966, 7.797, 13.314], [8.259, 9.746, 12.128], [4.632, 7.99, 11.801], [8.625, 1.405, 5.916], [6.385, 0.027, 15.254], [2.862, 2.906, 6.956], [1.826, 6.92, 8.308], [10.411, 3.842, 5.866], [4.743, 6.552, 11.126], [6.499, 3.457, 7.189], [7.624, 4.631, 7.233], [4.256, 3.054, 6.034], [7.015, 5.874, 6.409], [8.949, 10.359, 5.493], [6.086, 8.552, 12.276], [7.37, 8.236, 5.367], [9.579, 10.399, 11.346], [3.783, 0.12, 7.063], [2.39, 4.13, 9.759], [3.461, 9.398, 6.032], [7.641, 8.313, 11.653], [7.291, 8.768, 8.574], [8.755, 1.414, 7.559], [10.334, 6.313, 10.714], [0.748, 5.103, 14.205], [7.44, 4.013, 10.09], [0.033, 0.904, 12.133], [4.773, 4.978, 11.556], [2.096, 7.242, 5.162], [6.136, 8.044, 7.684], [7.091, 1.838, 5.43], [2.21, 7.941, 15.2], [9.135, 4.276, 6.779], [0.604, 6.722, 5.65], [6.324, 7.329, 6.22], [3.176, 3.6, 8.414], [10.141, 0.815, 16.465], [10.163, 9.049, 10.748], [7.336, 2.466, 9.608], [7.843, 4.937, 8.797], [9.776, 2.42, 5.284], [7.42, 8.1, 10.041], [1.786, 8.191, 9.41], [1.421, 3.504, 6.449], [3.222, 7.095, 7.485], [8.531, 4.386, 11.214], [3.409, 7.758, 6.007], [8.639, 8.682, 7.615], [9.337, 5.671, 11.773], [4.869, 7.239, 5.498], [3.799, 9.006, 10.903], [10.0, 7.893, 5.385], [8.78, 8.806, 5.966], [1.859, 0.255, 10.136], [7.026, 10.352, 8.822], [4.82, 4.901, 13.229], [3.196, 1.289, 13.784], [6.025, 4.334, 10.808], [1.3, 3.084, 10.275], [5.224, 0.85, 6.838], [3.758, 9.966, 8.524], [3.995, 2.553, 14.382], [3.424, 4.316, 11.02], [0.204, 5.249, 5.029], [0.657, 6.54, 7.267], [2.81, 9.589, 9.756], [5.748, 2.313, 6.317], [9.154, 0.762, 10.043], [4.483, 8.761, 16.261], [6.041, 9.513, 21.317], [7.89, 2.568, 24.965], [9.963, 3.458, 16.092], [7.506, 5.978, 19.318], [4.852, 4.347, 20.827], [4.882, 7.714, 20.723], [8.938, 6.316, 20.673], [1.915, 1.054, 14.819], [2.64, 6.072, 24.959], [10.105, 7.984, 20.848], [10.332, 2.57, 24.908], [0.362, 0.037, 19.082], [7.892, 6.066, 24.96], [2.634, 9.571, 24.963], [10.286, 7.823, 22.952], [9.037, 7.819, 24.538], [0.895, 6.026, 21.308], [6.45, 9.567, 23.438], [2.824, 0.812, 19.664], [9.038, 0.816, 24.54], [0.96, 4.393, 19.353], [7.563, 4.314, 23.149], [6.08, 4.31, 19.198], [7.871, 5.017, 14.773], [3.784, 0.819, 24.538], [5.036, 0.818, 22.954], [7.565, 0.815, 23.152], [7.487, 2.549, 19.799], [5.037, 7.817, 22.951], [3.784, 7.82, 24.535], [3.786, 4.32, 24.54], [2.266, 2.731, 19.468], [0.064, 6.034, 15.262], [2.292, 9.452, 17.844], [1.201, 6.072, 23.432], [10.024, 0.786, 20.908], [0.938, 2.504, 21.099], [6.45, 6.066, 23.437], [7.564, 7.819, 23.15], [5.036, 4.318, 22.955], [10.288, 0.819, 22.952], [0.966, 9.734, 21.35], [10.333, 6.071, 24.905], [2.126, 6.093, 19.515], [6.407, 7.806, 19.324], [6.189, 2.69, 21.34], [2.314, 7.823, 23.144], [2.315, 0.822, 23.147], [3.618, 9.269, 20.582], [6.449, 2.565, 23.438], [5.995, 5.588, 14.905], [1.198, 9.572, 23.433], [3.711, 2.683, 20.937], [7.346, 9.662, 19.737], [10.328, 9.572, 24.908], [1.201, 2.571, 23.435], [2.639, 2.571, 24.964], [8.881, 5.852, 17.459], [8.802, 9.586, 21.272], [8.943, 2.561, 21.238], [7.302, 2.627, 15.346], [5.075, 9.567, 24.906], [9.037, 4.316, 24.536], [5.081, 2.567, 24.912], [5.083, 6.071, 24.911], [7.886, 9.568, 24.971], [2.315, 4.321, 23.149], [10.087, 8.49, 16.688], [10.075, 4.345, 20.847], [10.287, 4.317, 22.95], [4.537, 0.697, 20.822], [3.393, 4.184, 14.412], [7.812, 2.634, 17.696], [3.649, 6.047, 20.932], [7.679, 10.286, 17.466], [5.169, 2.394, 17.166], [4.058, 10.39, 13.855], [10.262, 5.006, 12.954], [8.284, 4.192, 16.407], [6.236, 7.485, 14.742], [8.282, 6.909, 12.223], [1.979, 9.681, 19.696], [2.283, 5.738, 13.771], [3.76, 7.195, 18.603], [4.907, 4.163, 17.522], [8.986, 8.524, 19.046], [1.484, 6.571, 17.507], [6.253, 5.992, 21.192], [1.398, 1.573, 11.215], [2.876, 7.968, 17.075], [8.585, 4.234, 19.484], [1.259, 7.934, 19.696], [1.544, 3.73, 14.703], [3.573, 4.297, 18.841], [1.517, 7.858, 12.474], [8.575, 0.837, 19.47], [0.703, 7.762, 10.951], [1.875, 2.37, 17.47], [5.992, 0.816, 19.449], [6.671, 1.462, 16.592], [0.899, 2.125, 15.97], [5.293, 9.179, 14.675], [10.328, 6.748, 16.802], [4.206, 4.884, 15.859], [9.587, 9.941, 17.696], [2.711, 1.655, 12.328], [6.419, 5.036, 16.89]]}, "structure_after_r2SCAN": {"cell_angstrom": [10.5, 10.5, 30.0], "elements": "Si Si O O O O Si Si O Si Si Si O O Si O O O O O Si Si Si O Si Si O O Si Si O Si O O O O O Si Si O O O O O O O O O O O Si O Si O O O Si O O O Si O O O O O O O O Si Si O O O O O Hf Hf Hf O O O Hf O O O O O Hf O Hf O Hf O O O O Hf O O Hf O Hf Hf Hf O O Hf Hf O Hf O O O O O Hf O O O O O Hf Hf Hf O Hf O Hf O O O O O O Hf O O O O O Hf O Hf Al O O O O O O Ta O O Al O O Al O O O Al Ta O O O O O O Al O O Ta Ta Ta Al O Ta O O", "tags": "111011101000100000101010100111110001000011100110010010100101111001100101112111111212122221212121122212221112112222121112212121122211112222221121111111111111111111111111111111111111", "positions_angstrom": [[2.418, 7.468, 13.6], [8.04, 1.132, 8.988], [1.95, 5.662, 9.308], [2.651, 1.291, 7.025], [3.997, 7.808, 13.234], [8.256, 9.772, 12.124], [4.644, 8.01, 11.726], [8.625, 1.405, 5.916], [6.413, 0.186, 15.049], [2.862, 2.906, 6.956], [1.826, 6.92, 8.308], [10.411, 3.842, 5.866], [4.757, 6.586, 11.019], [6.499, 3.457, 7.189], [7.624, 4.631, 7.233], [4.256, 3.054, 6.034], [7.015, 5.874, 6.409], [8.949, 10.359, 5.493], [6.093, 8.584, 12.2], [7.37, 8.236, 5.367], [9.576, 10.416, 11.339], [3.783, 0.12, 7.063], [2.366, 4.134, 9.741], [3.461, 9.398, 6.032], [7.666, 8.336, 11.627], [7.291, 8.768, 8.574], [8.755, 1.414, 7.559], [10.278, 6.326, 10.637], [0.802, 5.148, 14.078], [7.42, 4.008, 10.068], [0.051, 0.904, 12.12], [4.76, 5.015, 11.466], [2.096, 7.242, 5.162], [6.136, 8.044, 7.684], [7.091, 1.838, 5.43], [2.225, 8.046, 15.067], [9.135, 4.276, 6.779], [0.604, 6.722, 5.65], [6.324, 7.329, 6.22], [3.176, 3.6, 8.414], [10.106, 0.921, 16.233], [10.111, 9.047, 10.731], [7.335, 2.459, 9.602], [7.843, 4.937, 8.797], [9.776, 2.42, 5.284], [7.438, 8.09, 10.028], [1.765, 8.2, 9.386], [1.421, 3.504, 6.449], [3.222, 7.095, 7.485], [8.464, 4.405, 11.229], [3.409, 7.758, 6.007], [8.639, 8.682, 7.615], [9.316, 5.682, 11.73], [4.869, 7.239, 5.498], [3.783, 9.034, 10.872], [10.0, 7.893, 5.385], [8.78, 8.806, 5.966], [1.804, 0.247, 10.082], [7.026, 10.352, 8.822], [4.858, 4.967, 13.125], [3.245, 1.343, 13.644], [5.969, 4.326, 10.698], [1.26, 3.095, 10.228], [5.224, 0.85, 6.838], [3.758, 9.966, 8.524], [4.06, 2.604, 14.225], [3.384, 4.353, 11.005], [0.204, 5.249, 5.029], [0.657, 6.54, 7.267], [2.783, 9.596, 9.731], [5.748, 2.313, 6.317], [9.168, 0.777, 10.034], [4.518, 8.925, 16.114], [6.003, 9.698, 21.101], [7.84, 2.757, 24.754], [9.972, 3.555, 15.841], [7.48, 6.159, 19.114], [4.818, 4.522, 20.63], [4.844, 7.888, 20.499], [8.914, 6.484, 20.461], [1.986, 1.106, 14.699], [2.59, 6.262, 24.747], [10.077, 8.161, 20.635], [10.281, 2.76, 24.696], [0.328, 0.192, 18.872], [7.842, 6.256, 24.749], [2.583, 9.761, 24.751], [10.235, 8.013, 22.74], [8.986, 8.009, 24.326], [0.852, 6.211, 21.099], [6.399, 9.757, 23.226], [2.792, 0.99, 19.471], [8.987, 1.006, 24.328], [0.931, 4.571, 19.158], [7.512, 4.504, 22.937], [6.048, 4.468, 18.998], [7.906, 5.165, 14.607], [3.733, 1.008, 24.327], [4.985, 1.007, 22.742], [7.514, 1.005, 22.94], [7.458, 2.719, 19.596], [4.986, 8.006, 22.74], [3.733, 8.01, 24.324], [3.736, 4.509, 24.328], [2.239, 2.907, 19.281], [0.132, 6.13, 15.098], [2.31, 9.638, 17.659], [1.15, 6.262, 23.22], [9.993, 0.967, 20.694], [0.899, 2.683, 20.894], [6.4, 6.256, 23.225], [7.513, 8.008, 22.938], [4.985, 4.507, 22.743], [10.237, 1.008, 22.741], [0.936, 9.923, 21.136], [10.282, 6.261, 24.694], [2.096, 6.265, 19.34], [6.391, 7.98, 19.117], [6.156, 2.875, 21.133], [2.263, 8.012, 22.932], [2.264, 1.011, 22.935], [3.587, 9.448, 20.379], [6.398, 2.754, 23.227], [6.037, 5.708, 14.765], [1.147, 9.762, 23.221], [3.675, 2.859, 20.747], [7.319, 9.836, 19.531], [10.277, 9.762, 24.696], [1.15, 2.76, 23.223], [2.588, 2.761, 24.752], [8.933, 5.988, 17.254], [8.773, 9.764, 21.056], [8.905, 2.746, 21.027], [7.262, 2.818, 15.159], [5.024, 9.757, 24.694], [8.986, 4.506, 24.324], [5.03, 2.757, 24.7], [5.032, 6.261, 24.7], [7.835, 9.757, 24.759], [2.264, 4.51, 22.937], [10.086, 8.623, 16.485], [10.031, 4.526, 20.635], [10.236, 4.506, 22.738], [4.508, 0.873, 20.616], [3.46, 4.235, 14.286], [7.83, 2.78, 17.492], [3.615, 6.219, 20.751], [7.658, 10.439, 17.272], [5.17, 2.552, 17.012], [4.091, 10.432, 13.669], [10.3, 4.999, 12.85], [8.328, 4.33, 16.237], [6.298, 7.604, 14.665], [8.293, 6.936, 12.213], [1.952, 9.861, 19.499], [2.324, 5.799, 13.653], [3.774, 7.376, 18.46], [4.926, 4.315, 17.367], [8.96, 8.667, 18.845], [1.5, 6.743, 17.345], [6.224, 6.169, 20.973], [1.378, 1.582, 11.15], [2.904, 8.145, 16.925], [8.548, 4.411, 19.266], [1.248, 8.117, 19.508], [1.612, 3.779, 14.553], [3.552, 4.463, 18.649], [1.525, 7.9, 12.377], [8.546, 1.011, 19.267], [0.659, 7.765, 10.896], [1.812, 2.49, 17.304], [5.966, 0.999, 19.248], [6.659, 1.633, 16.397], [0.908, 2.2, 15.775], [5.359, 9.294, 14.525], [10.362, 6.893, 16.604], [4.238, 4.982, 15.72], [9.563, 10.07, 17.491], [2.737, 1.691, 12.194], [6.46, 5.199, 16.736]]}, "run_times": ["melt and quench of 2 cells with the learned potential PET-MAD, 64 runs (180 atoms): 3,320 to 6,117 s each on 4 vCPUs (AMD EPYC, Intel Xeon).", "r²SCAN relaxation, 128 runs (180 atoms): 128 to 906 s each on 16 vCPUs (AMD EPYC, Intel Xeon).", "HSE06 single point, 4 runs (180 atoms): 454 to 671 s each on 16 vCPUs (AMD EPYC)."]}